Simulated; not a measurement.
{"formula": "CrNi2Pd", "space_group": "P4/mmm", "property": "magnetic ground state among collinear orders", "method": {"name": "r²SCAN", "program": "dft", "known_error": "On metals of V to Ni other than oxides and halides in our tests, it told rightly whether a magnet has a net moment or is an antiferromagnet in 82 of 96, made strong magnets' net moments 14% too large on average, and gave moments to 13 of 22 that have no magnetic order. Its competing phases and elements may have used any of our builds. Put on one zero, their energies agreed within 0.13 meV per atom in nine of ten, but about one magnetic run in fifty ended in another state."}, "notes": ["The moments are spins alone, and a site's is that within a sphere whose radius is about 0.4 of its atom's shortest bond.", "Moments that are too large can reverse the polarisation's sign, as they do in iron.", "r²SCAN puts the magnetic metals Cr, Fe and Co too low in energy beside many of their compounds, so one that has been made can seem unstable, most of all where that element is among its competing phases.", "In our tests r²SCAN made most magnetic metals' net moments too large, a few by over half. A weak moment can be several times too large, and even a large one may not be real."], "caution": "Some of these results are doubtful; see the notes after them.", "structure": {"cell": {"a": 3.686, "c": 3.649}, "sites": [["Cr", "1a", 0, 0, 0], ["Ni", "2e", 0, 0.5, 0.5], ["Pd", "1c", 0.5, 0.5, 0]], "relaxed_in": "r²SCAN", "starting_structure": "a calculated one from the Alexandria database"}, "values": {"magnetic_order": "ferrimagnetic", "kind_of_order_is_decided_in_this_method": true, "net_moment_μB_per_formula_unit": 0.83, "magnetisation_T": 0.19, "site_moments_μB": {"Cr": [3.03, -3.08], "Ni": 0.42, "Pd": 0.1}, "spin_polarisation_at_fermi_level_percent": -15, "list_of_orders": [{"order": "the ground state's order (spins opposed in all of the Cr–Cr pairs at 3.64 Å and all at 3.68 Å)", "energy_meV_per_magnetic_atom": -9.6}, {"order": "parallel spins on Cr with Ni opposed", "energy_meV_per_magnetic_atom": 0}, {"order": "spins opposed in none of the Cr–Cr pairs at 3.64 Å and all at 3.68 Å", "energy_meV_per_magnetic_atom": 153}, {"order": "spins opposed in all of the Cr–Cr pairs at 3.64 Å and none at 3.68 Å", "energy_meV_per_magnetic_atom": 166}]}, "ground_state": {"method": "r²SCAN", "program": "dft", "energy_above_hull_meV_per_atom": 86}, "notes_on_the_results": {"notes": ["By their coarse meshes of k-points, the list's energies can be several meV off.", "The polarisation is averaged over about 0.1 eV, and is negative since it favours the minority spin.", "Spins are opposed in all of the Cr–Cr pairs at 3.65 Å and in all at 3.69 Å.", "This is the lowest state found from eight collinear starts. The list's distances and energies, per Cr, are from rougher runs with fewer k-points, on the structure relaxed from parallel spins. With the two compared states relaxed and with the full k-points, this state lies 8.7 meV per Cr below the state whose large Cr spins are parallel. The list leaves out further states, from +178 up."]}}